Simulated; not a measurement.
{"formula": "AgCuCdSiS4", "space_group": "I-4", "property": "point defect", "of": {"defect": "interstitial H"}, "method": {"name": "r²SCAN supercell at one k-point, searched from several starting structures in PBEsol, corrected for its size, and set against HSE06's band edges", "program": "VASP 6.6.1, with our DFT code for the band edges and the permittivity, and pydefect 0.10.1 for the correction", "known_error": "Hydrogen's levels were 0.07 eV from measured ones on average in eight semiconductors; formation energies were 0.5 eV off for Schottky and Frenkel pairs, nearly all in halides, and a like calculation of neutral oxygen vacancies was 0.8 eV off."}, "notes": ["Charges from +1 to −1 were calculated, in a supercell of 48 atoms whose images lie 10.3 Å apart. There, at one mean-value k-point, away from Γ, VASP relaxed eleven defect structures with PBEsol, and then, with r²SCAN, the best at each charge that the defect held. A relaxation stops, often at its first step in the second functional, once it is predicted to gain under 4 meV more in the first or 8 meV in the second, and that gain is counted. One that runs out of steps may have up to 50 meV left. The size correction (after Kumagai and Oba) uses a static permittivity of 8.5 to 9.9 by axis.", "H₂ is taken as no richer than at 1000 K and 1 bar, and all else is at 0 K. Steam and hydrogen's other gaseous compounds are counted only as solids at 0 K, so in a crystal that hydrogen reduces easily the true formation energy is higher.", "Only its likeliest places were calculated, so a lower one may have been missed. Only the nearest neighbours are listed, so longer bonds may be left out.", "The remaining notes are on the crystal's structure and ground state.", "r²SCAN puts Cu's and Ag's filled d levels too high, so such a compound's gap is typically 0.6 to 1.1 eV too narrow, and can close."], "values": {"host_band_gap_eV": 2.12, "stable_charges": [1, -1], "transition_levels": [{"charges": "+1/-1", "above_valence_band_eV": 1.43, "below_conduction_band_eV": 0.69}], "formation_energy_with_fermi_level_at_valence_band_top_eV": {"+1": 0.59, "-1": 3.45}, "formation_energy_with_fermi_level_in_mid_gap_eV": 1.65, "growth_for_these_energies": {"favours_the_defect": "most", "chemical_potentials_from_elements_at_0_K_eV": {"H": -0.71}, "in_equilibrium_with": ["H₂ gas at 1000 K and 1 bar"]}}, "structure": {"cell": {"a": 5.555, "c": 10.663}, "sites": [["Ag", "2a", 0, 0, 0], ["Cu", "2b", 0, 0, 0.5], ["Cd", "2c", 0, 0.5, 0.25], ["Si", "2d", 0, 0.5, 0.75], ["S", "8g", 0.1992, 0.2644, 0.6291]], "relaxed_in": "r²SCAN", "starting_structure": "a calculated one from the Open Quantum Materials Database"}, "ground_state": {"method": "r²SCAN", "program": "our DFT code", "energy_above_hull_meV_per_atom": 11, "magnetic_order": "none"}, "notes_on_the_results": {"notes": ["Aligned by the mean electrostatic potential, HSE06's valence-band top lies 0.68 eV below r²SCAN's, and its conduction-band bottom 0.17 eV above r²SCAN's, whose gap is 1.27 eV with the supercell's settings. Unless it is said below, a deep level stays put while those edges move, so its depth changes by that edge's shift.", "The level (+1/−1) takes more than one electron at once (negative U), and there the charge 0 lies 0.65 eV higher by a hydrogen-like estimate.", "At a charge of +1, it has 1 S at 1.38 Å, and one Ag atom has moved 0.8 Å away from it. At a charge of −1, it has 1 Si at 1.51 Å."]}, "run_times": {"this_property": ["Our DFT code, r²SCAN single point (8 atoms, 4×4×4 k-mesh): 8 s on 4 vCPUs (AMD EPYC).", "Our DFT code, HSE06 single point with band energies (8 atoms, 5×5×5 k-mesh, bands at 1 k-point): 57 s on 16 vCPUs (AMD EPYC).", "Our DFT code, r²SCAN single point with band energies (8 atoms, 128 k-points, bands at 4 k-points): 10 s on 4 vCPUs (AMD EPYC).", "Our DFT code, r²SCAN DFPT Γ-point phonons, permittivity and Born charges with their ground state (8 atoms, 128 k-points, further k-points of its own for the field's response): 43 s on 16 vCPUs (AMD EPYC).", "pydefect, finite-size charge corrections, 14 runs: 2 to 3 s each on 4 vCPUs (AMD EPYC), summing to 35 s.", "Its runs, timed or not, include those on the perfect crystal, and any on an element, but not those behind its hull of competing phases."]}}